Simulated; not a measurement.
{"series": "exchange with a surface group, as the crystal changes (reaction: H₂(g) + Cl* → H* + HCl(g); face: (10-10); cover of the other sites: none; other atom's group: H)", "what_changes": "the crystal", "about": "These values are gathered from the members' own records, and the series may have further members that aren't given here. A pair of members is compared in the methods that have both. The methods disagree on it if two put it in opposite orders, each by more than any stated margin, and it's otherwise too close to tell if one is within that margin. Signs are counted likewise. A percentage is null where the mean size is within the margin. Agreement between methods doesn't show that they're right.", "quantities": [{"quantity": "the largest rise on the whole way from the reactants to the products, any desorption included, in eV", "methods_and_checks": ["Plane-wave PAW DFT on slabs in the DFT code, with no zero-point terms. A learned potential proposed the structures, r²SCAN+rVV10 converged them, and any other method is a single point on those. This sort of step hasn't been checked against measurements. Where 17 of our saddles' energies from the gas were set against experiments, mostly for small molecules on silicon and metals, r²SCAN+rVV10 was off by 0.38 eV on average (70% of their mean size), and too low in 16. On the same structures the error was 0.30 eV (55%) in rev-vdW-DF2, 0.28 eV (51%) in RPBE. RPBE has no dispersion term, so can put a state that dispersion binds, as it does a large adsorbed molecule, far too high. The methods' agreement is therefore also counted without it."], "members": [{"member": "AlN, at a surface Al atom", "note": "No saddle was found. Its own record lists a doubt. Its largest rise ends at a product far above its lowest.", "r²SCAN+rVV10": 2.77, "HSE06-D3(BJ)": 2.79, "rev-vdW-DF2": 2.55, "RPBE": 2.16, "ωB97M-V": 2.72}, {"member": "GaN, at a surface Ga atom", "r²SCAN+rVV10": 1.43, "HSE06-D3(BJ)": 1.44, "rev-vdW-DF2": 1.27, "RPBE": 0.94, "ωB97M-V": 1.4}, {"member": "InN, at a surface In atom", "note": "Its own record lists a doubt.", "r²SCAN+rVV10": 1.47, "HSE06-D3(BJ)": 1.4, "rev-vdW-DF2": 1.31, "RPBE": 1.05}], "agreement": {"margin": 0.03, "all methods but RPBE": {"on_each_member's_sign": {"agree": 3, "disagree": 0}, "on_each_pair's_order": {"agree": 2, "disagree": 1}}, "all methods": {"on_each_member's_sign": {"agree": 3, "disagree": 0}, "on_each_pair's_order": {"agree": 2, "disagree": 1}}, "HSE06-D3(BJ) against r²SCAN+rVV10": {"on_each_member's_sign": {"agree": 3, "disagree": 0}, "on_each_pair's_order": {"agree": 2, "disagree": 1}, "mean_difference": -0.0133, "mean_absolute_difference_as_percent_of_the_mean_size": 1.8, "mean_absolute_difference_in_changes_between_members_as_percent_of_their_mean_size": 6.7}, "rev-vdW-DF2 against r²SCAN+rVV10": {"on_each_member's_sign": {"agree": 3, "disagree": 0}, "on_each_pair's_order": {"agree": 3, "disagree": 0}, "mean_difference": -0.18, "mean_absolute_difference_as_percent_of_the_mean_size": 9.5, "mean_absolute_difference_in_changes_between_members_as_percent_of_their_mean_size": 4.5}, "ωB97M-V against r²SCAN+rVV10": {"on_each_member's_sign": {"agree": 2, "disagree": 0}, "on_each_pair's_order": {"agree": 1, "disagree": 0}, "mean_difference": -0.04, "mean_absolute_difference_as_percent_of_the_mean_size": 1.9, "mean_absolute_difference_in_changes_between_members_as_percent_of_their_mean_size": 1.5}, "RPBE against r²SCAN+rVV10": {"on_each_member's_sign": {"agree": 3, "disagree": 0}, "on_each_pair's_order": {"agree": 3, "disagree": 0}, "mean_difference": -0.507, "mean_absolute_difference_as_percent_of_the_mean_size": 26.8, "mean_absolute_difference_in_changes_between_members_as_percent_of_their_mean_size": 14.2}}}, {"quantity": "the adsorption energy, in eV", "methods_and_checks": ["Plane-wave PAW DFT on slabs in the DFT code, with no zero-point terms. A learned potential proposed the structures, r²SCAN+rVV10 converged them, and any other method is a single point on those. This sort of step hasn't been checked against measurements. Where 17 of our saddles' energies from the gas were set against experiments, mostly for small molecules on silicon and metals, r²SCAN+rVV10 was off by 0.38 eV on average (70% of their mean size), and too low in 16. On the same structures the error was 0.30 eV (55%) in rev-vdW-DF2, 0.28 eV (51%) in RPBE. RPBE has no dispersion term, so can put a state that dispersion binds, as it does a large adsorbed molecule, far too high. The methods' agreement is therefore also counted without it."], "members": [{"member": "AlN, at a surface Al atom", "note": "Its own record lists a doubt. Its largest rise ends at a product far above its lowest.", "r²SCAN+rVV10": -0.32, "HSE06-D3(BJ)": -0.35, "rev-vdW-DF2": -0.25, "RPBE": -0.06, "ωB97M-V": -0.31}, {"member": "GaN, at a surface Ga atom", "r²SCAN+rVV10": -0.19, "HSE06-D3(BJ)": -0.21, "rev-vdW-DF2": -0.13, "RPBE": 0.06, "ωB97M-V": -0.21}, {"member": "InN, at a surface In atom", "note": "Its own record lists a doubt.", "r²SCAN+rVV10": -0.16, "HSE06-D3(BJ)": -0.12, "rev-vdW-DF2": -0.11, "RPBE": 0.11}], "agreement": {"margin": 0.03, "all methods but RPBE": {"on_each_member's_sign": {"agree": 3, "disagree": 0}, "on_each_pair's_order": {"agree": 2, "disagree": 0, "too_close_to_tell": 1}}, "all methods": {"on_each_member's_sign": {"agree": 1, "disagree": 2}, "on_each_pair's_order": {"agree": 2, "disagree": 0, "too_close_to_tell": 1}}, "HSE06-D3(BJ) against r²SCAN+rVV10": {"on_each_member's_sign": {"agree": 3, "disagree": 0}, "on_each_pair's_order": {"agree": 2, "disagree": 0, "too_close_to_tell": 1}, "mean_difference": -0.00333, "mean_absolute_difference_as_percent_of_the_mean_size": 13.4, "mean_absolute_difference_in_changes_between_members_as_percent_of_their_mean_size": 43.7}, "rev-vdW-DF2 against r²SCAN+rVV10": {"on_each_member's_sign": {"agree": 3, "disagree": 0}, "on_each_pair's_order": {"agree": 2, "disagree": 0, "too_close_to_tell": 1}, "mean_difference": 0.06, "mean_absolute_difference_as_percent_of_the_mean_size": 26.9, "mean_absolute_difference_in_changes_between_members_as_percent_of_their_mean_size": 12.5}, "ωB97M-V against r²SCAN+rVV10": {"on_each_member's_sign": {"agree": 2, "disagree": 0}, "on_each_pair's_order": {"agree": 1, "disagree": 0}, "mean_difference": -0.005, "mean_absolute_difference_as_percent_of_the_mean_size": 5.9, "mean_absolute_difference_in_changes_between_members_as_percent_of_their_mean_size": 23.1}, "RPBE against r²SCAN+rVV10": {"on_each_member's_sign": {"agree": 1, "disagree": 2}, "on_each_pair's_order": {"agree": 2, "disagree": 0, "too_close_to_tell": 1}, "mean_difference": 0.26, "mean_absolute_difference_as_percent_of_the_mean_size": 116.4, "mean_absolute_difference_in_changes_between_members_as_percent_of_their_mean_size": 12.5}}}, {"quantity": "the reaction energy, in eV", "methods_and_checks": ["Plane-wave PAW DFT on slabs in the DFT code, with no zero-point terms. A learned potential proposed the structures, r²SCAN+rVV10 converged them, and any other method is a single point on those. This sort of step hasn't been checked against measurements. Where 17 of our saddles' energies from the gas were set against experiments, mostly for small molecules on silicon and metals, r²SCAN+rVV10 was off by 0.38 eV on average (70% of their mean size), and too low in 16. On the same structures the error was 0.30 eV (55%) in rev-vdW-DF2, 0.28 eV (51%) in RPBE. RPBE has no dispersion term, so can put a state that dispersion binds, as it does a large adsorbed molecule, far too high. The methods' agreement is therefore also counted without it."], "members": [{"member": "AlN, at a surface Al atom", "note": "Its own record lists a doubt. Its largest rise ends at a product far above its lowest.", "r²SCAN+rVV10": 1.8, "HSE06-D3(BJ)": 1.77, "rev-vdW-DF2": 1.69, "RPBE": 1.48, "ωB97M-V": 1.75}, {"member": "GaN, at a surface Ga atom", "r²SCAN+rVV10": 1.24, "HSE06-D3(BJ)": 1.23, "rev-vdW-DF2": 1.14, "RPBE": 0.94, "ωB97M-V": 1.2}, {"member": "InN, at a surface In atom", "note": "Its own record lists a doubt.", "r²SCAN+rVV10": 1.31, "HSE06-D3(BJ)": 1.29, "rev-vdW-DF2": 1.2, "RPBE": 1.05}], "agreement": {"margin": 0.03, "all methods but RPBE": {"on_each_member's_sign": {"agree": 3, "disagree": 0}, "on_each_pair's_order": {"agree": 3, "disagree": 0}}, "all methods": {"on_each_member's_sign": {"agree": 3, "disagree": 0}, "on_each_pair's_order": {"agree": 3, "disagree": 0}}, "HSE06-D3(BJ) against r²SCAN+rVV10": {"on_each_member's_sign": {"agree": 3, "disagree": 0}, "on_each_pair's_order": {"agree": 3, "disagree": 0}, "mean_difference": -0.02, "mean_absolute_difference_as_percent_of_the_mean_size": 1.4, "mean_absolute_difference_in_changes_between_members_as_percent_of_their_mean_size": 3.6}, "rev-vdW-DF2 against r²SCAN+rVV10": {"on_each_member's_sign": {"agree": 3, "disagree": 0}, "on_each_pair's_order": {"agree": 3, "disagree": 0}, "mean_difference": -0.107, "mean_absolute_difference_as_percent_of_the_mean_size": 7.4, "mean_absolute_difference_in_changes_between_members_as_percent_of_their_mean_size": 1.8}, "ωB97M-V against r²SCAN+rVV10": {"on_each_member's_sign": {"agree": 2, "disagree": 0}, "on_each_pair's_order": {"agree": 1, "disagree": 0}, "mean_difference": -0.045, "mean_absolute_difference_as_percent_of_the_mean_size": 3.0, "mean_absolute_difference_in_changes_between_members_as_percent_of_their_mean_size": 1.8}, "RPBE against r²SCAN+rVV10": {"on_each_member's_sign": {"agree": 3, "disagree": 0}, "on_each_pair's_order": {"agree": 3, "disagree": 0}, "mean_difference": -0.293, "mean_absolute_difference_as_percent_of_the_mean_size": 20.2, "mean_absolute_difference_in_changes_between_members_as_percent_of_their_mean_size": 10.7}}}]}